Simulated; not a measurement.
{"formula": "Ga3AlAs4", "space_group": "P-43m", "property": "piezoelectric response", "method": {"name": "r²SCAN, from the Berry phases and stresses of strained cells, the Born charges and the vibrations at Γ, at 0 K", "program": "dft", "known_error": "In our tests of r²SCAN on three crystals like wurtzite, d₃₃ was 2 to 20% from the measured one, and a soft crystal's coefficients, or those whose electrons' and atoms' parts largely cancel, can be much further off."}, "notes": ["The coefficients are the independent ones of one domain, in Voigt's notation, with x along a and y in the plane of a and b. e is for a held strain, and d for a free crystal.", "The remaining notes are on the crystal's structure and ground state.", "The gap in r²SCAN is typically 20 to 30% too narrow, by our tests."], "caution": "Some of these results are doubtful; see the notes after them.", "structure": {"cell": {"a": 5.671}, "sites": [["Ga", "3c", 0, 0.5, 0.5], ["Al", "1a", 0, 0, 0], ["As", "4e", 0.2498, 0.2498, 0.2498]], "relaxed_in": "r²SCAN", "starting_structure": "an ordered model of a disordered alloy, made by putting other elements into a structure from the Materials Project or the Crystallography Open Database and relaxing it with the learned potential PET-OMat"}, "values": {"largest_longitudinal_e_C_per_m2": 0.22, "largest_longitudinal_d_pC_per_N": 1.9, "largest_shear_d_pC_per_N": 3.3, "size_of_hydrostatic_d_pC_per_N": 0.0, "largest_longitudinal_g_mV_m_per_N": 16.7, "largest_thickness_coupling_k2_percent": 0.3, "largest_shear_thickness_coupling_k2_percent": 0.6, "largest_clamped_film_e31f_C_per_m2": 0.19, "largest_harvesting_figure_GPa": 0.3, "e_C_per_m2": {"e14": -0.19}, "d_pC_per_N": {"d14": -3.3}, "elastic_constants_GPa": {"C11": 117, "C12": 51.6, "C44": 59.6}}, "ground_state": {"method": "r²SCAN", "program": "dft", "energy_above_hull_meV_per_atom": 3, "magnetic_order": "none"}, "notes_on_the_results": {"notes": ["The longitudinal e is largest in size along [111], at −0.22 C/m². Of that, −0.89 comes from the electrons with the atoms held, and +0.67 from the atoms' shifts, to which the vibration at 257 cm⁻¹ (54% Ga and 45% As, by kinetic energy) gives +0.46.", "A plate's most nearly longitudinal thickness vibration has a coupling k² of up to 0.3%, with the plate's normal along [111]. Along it, the static permittivity with the cell held is 12.6, and the stiffness against stretching is 153 GPa. A shear thickness vibration's k² is up to 0.6%, with the normal along [110]. Its motion is along (x, y, z) = (0.00, 0.00, 1.00), with an e of 0.19 C/m² in size and a stiffness at zero field of 59.6 GPa. The static permittivity along that normal is 12.6.", "In a film that its substrate holds in the plane, the transverse coefficient e₃₁,f, which is the charge on its faces for a stretch in the plane, is up to 0.19 C/m² in size, with the film's normal along [001]. With that normal, e₃₁,f is −0.19 C/m² for a stretch along (x, y, z) = (0.71, 0.71, 0.00), against +0.19 for one across that. Of the −0.19, −0.77 comes from the electrons with the atoms held, and +0.58 from the atoms' shifts, to which the vibration at 257 cm⁻¹ (54% Ga and 45% As, by kinetic energy) gives +0.40. The harvesting figure e₃₁,f²/ε is up to 0.3 GPa, with the normal along [001], where the film's relative permittivity is 12.6.", "In size, the largest longitudinal d is 1.9 pC/N, along [111]. The largest voltage coefficient g of a plate with electrodes on its faces, which is d over the free crystal's permittivity, both along its normal, is 16.7 mV m/N, along [111]. The largest shear coefficient of any cut is 3.3 pC/N in size, with the field along [001], and the shear in the plane normal to the field. The crystal isn't polar, so an equal pressure on all sides gives no polarisation.", "The electrons' and the atoms' parts largely cancel, so e and the figures that follow from it are rough."]}, "run_times": {"this_property": ["r²SCAN DFPT Γ-point phonons, permittivity and Born charges with their ground state (8 atoms, 128 k-points, 432-point k-mesh for the density and further k-points of its own for the field's response): 35 s on 16 vCPUs (AMD EPYC).", "r²SCAN single point with Berry-phase polarisation, 3 runs (8 atoms, 6×6×6 k-mesh): 19 to 34 s each on 4 vCPUs (AMD EPYC), summing to 87 s.", "Together these used 15 vCPU-minutes."]}}